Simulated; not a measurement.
{"formula": "MgV5O12", "space_group": "P1", "property": "phonon spectrum", "method": {"name": "harmonic phonons by finite displacements in r²SCAN+U", "program": "The DFT code for the forces and phonopy 4.13 for the dynamical matrices, with our own scripts for the force constants, their interpolation and the sums", "known_error": "In our tests of r²SCAN on magnetic insulators, mostly with a U, the highest optical frequency at Γ, without any longitudinal shift, was typically 1% from the measured one and at worst 35% (17 crystals), and the entropy, which lacks the spins' part, up to 22% too low (4). Those tests had phonopy's usual interpolation, and not this one, which hasn't been tested against measurement. It's least sure for the softest sound waves, which it can make too stiff or too soft, and so for the displacements, above all in layers, chains or molecules."}, "notes": ["The force constants are from frozen waves at 8 distinct wavevectors, on a superlattice that is at least 11 Å across.", "The LO–TO splitting is from Born charges and ε∞ found by perturbation theory with PBEsol+U, on the crystal as relaxed in PBEsol+U, with a U of 2.4 eV on V, so the longitudinal modes and the highest frequency are less sure than the rest.", "The optical frequencies at Γ are without the shift of the longitudinal modes.", "The sums over the modes are given whether or not the crystal survives to each temperature, and leave out anharmonicity, thermal expansion and the spins' part.", "An instability between the calculated wavevectors could be missed, as could a weak one to a uniform strain.", "The Debye temperature is that of a Debye spectrum with the same mean frequency, and can lie far from the usual one, which rests on the sound waves.", "Wavevectors q are in the reciprocal axes of the conventional cell.", "The remaining notes are on the crystal's structure and ground state.", "In our tests on oxides, the gap in r²SCAN with a U missed measured ones by 0.5 eV on average, and was about as often too wide as too narrow.", "r²SCAN+U can choose the wrong magnetic order, or give one to a crystal that really has none."], "caution": "The crystal's structure or ground state is in some doubt; see the notes after the results.", "structure": {"cell": {"a": 5.759, "b": 6.671, "c": 6.746, "alpha": 84.26, "beta": 74.37, "gamma": 75.23}, "sites": [["Mg", "1a", 0.0012, 0.0007, -0.0016], ["V", "1a", 0.4837, 0.8338, 0.1691], ["V", "1a", 0.4937, 0.3066, 0.2852], ["V", "1a", 0.5095, 0.705, 0.692], ["V", "1a", 0.9873, 0.1231, 0.4793], ["V", "1a", 0.9985, 0.5304, 0.8775], ["O", "1a", 0.0074, 0.3041, 0.9968], ["O", "1a", 0.1409, 0.9596, 0.2599], ["O", "1a", 0.2041, 0.2918, 0.4303], ["O", "1a", 0.3023, 0.541, 0.7409], ["O", "1a", 0.4032, 0.8793, 0.8807], ["O", "1a", 0.4739, 0.5433, 0.1648], ["O", "1a", 0.5274, 0.8135, 0.4586], ["O", "1a", 0.6072, 0.1014, 0.1226], ["O", "1a", 0.6912, 0.2736, 0.4476], ["O", "1a", 0.8071, 0.5593, 0.7059], ["O", "1a", 0.8736, 0.7256, 0.0451], ["O", "1a", 0.993, 0.9945, 0.7006]], "relaxed_in": "r²SCAN+U (U = 1 eV on V)", "starting_structure": "a calculated one from the Materials Project"}, "values": {"has_imaginary_modes": false, "highest_frequency_cm-1": 1014, "optical_frequencies_at_gamma_cm-1": [78, 82, 94, 126, 136, 145, 165, 170, 184, 190, 194, 197, 205, 220, 221, 235, 246, 265, 274, 285, 291, 299, 311, 331, 336, 342, 344, 360, 364, 380, 387, 393, 401, 429, 461, 494, 531, 554, 577, 602, 668, 701, 748, 778, 810, 833, 860, 905, 917, 944, 984], "highest_longitudinal_frequency_at_gamma_cm-1": 1007, "frequencies_at_zone_boundary_cm-1": {"q = (0, 1/2, 1/2)": [30, 50, 85, 91, 98, 109, 125, 152, 154, 172, 180, 185, 193, 199, 209, 213, 230, 241, 248, 255, 266, 275, 282, 297, 299, 307, 313, 321, 328, 334, 354, 360, 378, 391, 396, 415, 420, 484, 497, 536, 555, 583, 604, 668, 709, 758, 786, 819, 840, 883, 910, 918, 944, 1014], "q = (1/2, 1/2, 0)": [33, 73, 80, 104, 105, 128, 139, 141, 168, 182, 183, 191, 199, 206, 215, 218, 227, 230, 243, 246, 258, 276, 286, 288, 290, 299, 309, 321, 324, 339, 346, 364, 379, 389, 399, 416, 424, 480, 493, 523, 563, 567, 590, 737, 764, 772, 784, 832, 857, 889, 902, 926, 942, 998], "q = (1/2, 0, 1/2)": [38, 75, 82, 96, 109, 125, 135, 143, 167, 172, 176, 191, 199, 208, 213, 220, 225, 234, 236, 243, 263, 270, 284, 288, 293, 302, 304, 317, 330, 341, 355, 373, 375, 391, 396, 406, 426, 485, 493, 525, 560, 564, 585, 746, 753, 785, 799, 825, 847, 882, 894, 930, 953, 989], "q = (0, 0, 1/2)": [53, 66, 71, 77, 83, 114, 118, 123, 149, 158, 170, 178, 187, 196, 201, 219, 234, 240, 246, 253, 262, 276, 283, 293, 304, 307, 317, 318, 329, 343, 355, 369, 378, 392, 401, 410, 434, 475, 492, 525, 554, 586, 602, 668, 706, 760, 784, 811, 840, 873, 908, 918, 973, 997], "q = (1/2, 1/2, 1/2)": [60, 67, 102, 110, 122, 137, 138, 157, 173, 176, 180, 184, 194, 203, 214, 223, 228, 241, 244, 258, 261, 268, 272, 289, 296, 299, 306, 318, 329, 335, 347, 357, 387, 391, 395, 415, 421, 482, 491, 525, 558, 559, 600, 741, 762, 774, 784, 822, 850, 887, 901, 927, 938, 1003], "q = (0, 1/2, 0)": [61, 64, 71, 74, 81, 112, 122, 124, 151, 154, 171, 182, 184, 200, 217, 225, 234, 238, 245, 252, 266, 271, 279, 298, 302, 306, 313, 318, 333, 351, 357, 360, 380, 393, 396, 415, 430, 476, 496, 525, 552, 590, 603, 668, 707, 757, 806, 826, 843, 862, 915, 933, 940, 1012], "q = (1/2, 0, 0)": [70, 81, 91, 96, 102, 111, 125, 136, 152, 160, 174, 187, 196, 206, 209, 212, 213, 234, 237, 239, 254, 272, 281, 285, 289, 314, 319, 331, 339, 351, 358, 364, 376, 388, 396, 402, 429, 484, 496, 530, 554, 558, 592, 744, 747, 780, 817, 834, 850, 878, 905, 922, 944, 988]}, "dispersion_cm-1": {"(ζ, 0, 0)": {"ζ = 0": [0, 0, 0, 78, 86, 94, 126, 137, 145, 165, 171, 184, 191, 194, 200, 205, 220, 221, 235, 246, 266, 275, 287, 293, 300, 313, 331, 338, 342, 344, 360, 366, 380, 387, 393, 402, 429, 465, 497, 531, 557, 577, 602, 688, 746, 768, 810, 827, 855, 880, 905, 918, 947, 985], "ζ = 1/4*": [45, 48, 74, 84, 117, 121, 127, 134, 141, 155, 164, 180, 191, 197, 201, 212, 221, 227, 235, 244, 255, 274, 285, 292, 304, 316, 326, 333, 335, 351, 354, 369, 376, 388, 393, 402, 429, 476, 497, 530, 546, 579, 594, 725, 746, 767, 814, 827, 853, 881, 905, 921, 945, 986], "ζ = 1/2": [70, 81, 91, 96, 102, 111, 125, 136, 152, 160, 174, 187, 196, 206, 209, 212, 213, 234, 237, 239, 254, 272, 281, 285, 289, 314, 319, 331, 339, 351, 358, 364, 376, 388, 396, 402, 429, 484, 496, 530, 554, 558, 592, 744, 747, 780, 817, 834, 850, 878, 905, 922, 944, 988]}, "(0, ζ, 0)": {"ζ = 0": [0, 0, 0, 78, 84, 94, 127, 136, 145, 165, 172, 185, 191, 194, 199, 207, 220, 222, 236, 246, 266, 274, 285, 292, 299, 312, 332, 338, 343, 344, 360, 373, 382, 391, 401, 408, 430, 471, 499, 531, 554, 577, 602, 668, 706, 751, 803, 827, 842, 872, 914, 926, 945, 1001], "ζ = 1/4*": [38, 40, 66, 75, 85, 99, 125, 131, 142, 164, 177, 183, 190, 194, 203, 215, 225, 227, 239, 252, 264, 276, 282, 297, 300, 308, 321, 328, 338, 349, 359, 368, 380, 391, 398, 415, 429, 474, 497, 528, 553, 584, 603, 668, 706, 754, 805, 828, 841, 868, 914, 930, 942, 1007], "ζ = 1/2": [61, 64, 71, 74, 81, 112, 122, 124, 151, 154, 171, 182, 184, 200, 217, 225, 234, 238, 245, 252, 266, 271, 279, 298, 302, 306, 313, 318, 333, 351, 357, 360, 380, 393, 396, 415, 430, 476, 496, 525, 552, 590, 603, 668, 707, 757, 806, 826, 843, 862, 915, 933, 940, 1012]}, "(0, 0, ζ)": {"ζ = 0": [0, 0, 0, 78, 82, 94, 126, 139, 145, 166, 171, 185, 190, 194, 197, 205, 221, 221, 236, 246, 265, 275, 285, 291, 299, 314, 332, 337, 343, 344, 360, 366, 381, 391, 394, 407, 440, 462, 495, 531, 554, 583, 602, 668, 705, 758, 782, 811, 838, 872, 914, 917, 974, 989], "ζ = 1/4*": [36, 41, 66, 71, 86, 100, 124, 134, 140, 166, 171, 181, 189, 194, 202, 211, 221, 229, 242, 252, 265, 270, 290, 294, 301, 306, 323, 333, 336, 343, 356, 368, 379, 391, 397, 409, 437, 468, 494, 528, 554, 584, 602, 668, 706, 758, 783, 811, 839, 873, 911, 918, 974, 993], "ζ = 1/2": [53, 66, 71, 77, 83, 114, 118, 123, 149, 158, 170, 178, 187, 196, 201, 219, 234, 240, 246, 253, 262, 276, 283, 293, 304, 307, 317, 318, 329, 343, 355, 369, 378, 392, 401, 410, 434, 475, 492, 525, 554, 586, 602, 668, 706, 760, 784, 811, 840, 873, 908, 918, 973, 997]}}, "density_of_states": {"bin_width_cm-1": 100, "percent_of_modes": [8, 18, 21, 19, 7, 7, 1, 6, 6, 6, 1]}, "mean_frequency_cm-1": 399, "mean_frequency_by_element_cm-1": {"Mg": 288, "V": 363, "O": 423}, "debye_temperature_of_the_mean_frequency_K": 765, "widest_gap_cm-1": 64, "branch_groups": [{"branches": 37, "range_cm-1": [0, 440], "kinetic_energy_percent": {"O": 64, "V": 28}}, {"branches": 2, "range_cm-1": [461, 500], "kinetic_energy_percent": {"O": 73, "V": 25}}, {"branches": 1, "range_cm-1": [523, 536], "kinetic_energy_percent": {"O": 60, "V": 39}}, {"branches": 3, "range_cm-1": [543, 604], "kinetic_energy_percent": {"O": 56, "V": 44}}, {"branches": 10, "range_cm-1": [668, 974], "kinetic_energy_percent": {"O": 77, "V": 23}}, {"branches": 1, "range_cm-1": [984, 1014], "kinetic_energy_percent": {"O": 78, "V": 22}}], "zero_point_energy_meV_per_atom": 74.2, "vibrational_free_energy_meV_per_atom": {"50 K": 74, "100 K": 72, "200 K": 64, "298 K": 48, "600 K": -36, "1000 K": -200}, "vibrational_entropy_J_per_K_mol_atoms": {"50 K": 1.3, "100 K": 4.7, "200 K": 12.3, "298 K": 18.9, "600 K": 33.3, "1000 K": 45.3}, "isochoric_heat_capacity_J_per_K_mol_atoms": {"50 K": 2.7, "100 K": 7.6, "200 K": 14.5, "298 K": 18.2, "600 K": 22.6, "1000 K": 24.0}, "isochoric_specific_heat_at_298_K_J_per_g_K": 0.694, "mean_on_site_force_constant_N_per_m": {"Mg": 134, "V": 602, "O": 237}, "rms_displacement_along_one_axis_at_298_K_Å": {"Mg": 0.09, "V": 0.085, "O": 0.115}, "rms_displacement_along_one_axis_at_0_K_Å": {"Mg": 0.054, "V": 0.041, "O": 0.064}, "rms_displacement_by_axis_at_298_K_Å": {"Mg": {"a": 0.095, "b": 0.084, "c": 0.088}, "V": {"a": 0.081, "b": 0.089, "c": 0.086}, "O": {"a": 0.111, "b": 0.118, "c": 0.117}}}, "ground_state": {"method": "r²SCAN+U", "program": "dft", "energy_above_hull_meV_per_atom": 43, "magnetic_order": "ferromagnetic", "kind_of_order_is_decided_in_this_method": false}, "notes_on_the_results": {"notes": ["For the interpolation, each force constant, apart from the dipoles' part, which is summed by Ewald's method, is shared among its pair's periodic images, with weights that fall as the seventh power of their distance, and the shares are then adjusted to meet Born and Huang's conditions of rotational invariance and zero stress. That leaves the modes at the superlattice's own wavevectors as they were calculated.", "The zone's boundary is listed only where a wave doubles the cell. The softest mode there has 56% of its kinetic energy on O and 44% on V. O moves furthest.", "The forces are those of its calculated ferromagnetic order at 0 K.", "The dispersion's lines are in the reciprocal axes of the conventional cell, and run from Γ up to the wave that doubles the primitive cell. A point with * is interpolated, which is least sure for the lowest branches, and can make a real mode imaginary, or an imaginary one real. At ζ = 0 the longitudinal modes have their shift for that direction.", "The remaining notes are on the crystal's structure and ground state.", "The magnetic order is undecided, since the lowest states are too close to rank with confidence.", "The gap depends on the order: in r²SCAN+U and on the same k-points, another state, with opposed spins and no net moment, has a gap that is 0.06 eV wider."]}, "run_times": {"this_property": ["r²SCAN+U single point, 487 runs (spin-polarised): from 36 s (18 atoms, 288 k-points) to 10 min (36 atoms, 144 k-points) on 16 vCPUs, summing to 26 h.", "PBEsol+U single point, 5 runs (18 atoms, spin-polarised): from 11 s (24 k-points, light settings) to 61 s (175 k-points) on 4 vCPUs, summing to 2.0 min.", "PBEsol+U single point (18 atoms, 192 k-points, spin-polarised): 25 s on 16 vCPUs (AMD EPYC).", "PBEsol+U search for the lowest filling of the orbitals, 2 runs (18 atoms, 12 k-points, spin-polarised, light settings): 22 s to 1.7 min each on 4 vCPUs.", "PBEsol+U relaxation (18 atoms, 80 k-points, spin-polarised, 9 steps): 88 s on 4 vCPUs (Intel Xeon 6975P-C).", "PBEsol+U single point with band energies (18 atoms, 175 k-points, bands at 297 k-points, spin-polarised): 6 s on one H100 GPU.", "PBEsol+U single point with band energies (18 atoms, 175 k-points, bands at 45 k-points, spin-polarised): 40 s on 16 vCPUs (AMD EPYC).", "PBEsol+U single point with band energies (18 atoms, 175 k-points, bands at 30 k-points, spin-polarised): 77 s on 4 vCPUs (Intel Xeon 6975P-C).", "PBEsol+U DFPT permittivity and Born charges with their ground state (18 atoms, 175 k-points, further k-points of its own for the field's response, spin-polarised): 2.2 min on 16 vCPUs (AMD EPYC).", "phonopy, phonon spectrum and thermal properties from given force constants (18 atoms): 24 s on 4 vCPUs (Intel Xeon).", "phonopy, phonon spectrum and thermal properties from given force constants (18 atoms): 46 s on 1 vCPU (Intel Xeon).", "phonopy, phonon density of states from given force constants (18 atoms): 15 s on 1 vCPU (Intel Xeon).", "phonopy, phonon dispersion from given force constants (18 atoms): 1 s on 1 vCPU (Intel Xeon).", "Together these used 423 vCPU-hours and 6 s of an H100."]}}